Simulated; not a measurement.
{"property": "XPS core-level shifts at a defect", "host": "bixbyite Y₂O₃", "formula": "Y2O3", "space_group": "Ia-3", "defect": "a vacancy of Y next to an interstitial H", "symbol": "v_Y–H_i(-2)", "charge": -2, "series": ["Core-level shifts of the host's atoms around an interstitial guest next to a vacancy of Y in bixbyite Y₂O₃"], "method": "Every value is calculated by DFT, and not measured, in the plane-wave PAW program VASP 6.6.1. The cell has 160 sites, on a lattice from r²SCAN in our DFT code, with one mean-value k-point, a cutoff of 410 eV and the PAW files H, O and Y_sv. The start is the lowest state of this charge in an earlier search of many sites, shapes and spins, in r²SCAN and HSE06. Its relaxation is in the meta-GGA r²SCAN, as a closed shell. That state's bonds, charges and core levels are used to choose at most three atoms, within 5.5 Å of the defect. On that structure, r²SCAN, the screened hybrid HSE06 and the GGA PBEsol give each one's binding energy as the difference of two total energies (ΔSCF), without and with a whole core hole. Its electron leaves the cell, the valence electrons relax, and the atoms and the other core electrons are held. The hole has no spin, and there is no spin–orbit coupling. Such an energy holds a constant of the PAW file, so only its shift is given, from a reference in the same supercell. Our own code aligns each cell with the perfect one by its far atoms' core levels, and takes out the potential of a charged defect's images, as Kumagai and Oba's point charges (Phys. Rev. B 89, 195205) in the crystal's calculated static permittivity. Bader charges are from critic2, with the smooth valence density summed in the whole density's basins, so they can differ from all-electron ones. The warm-ups start from neutral atoms' density, which in a charged cell draws a harmless warning from VASP's mixer (BRMIX).", "definitions": "A positive shift is to a higher binding energy. It's that between two peaks of one sample, with one Fermi level, in the limit of few defects. A defect that moves the Fermi level also moves all the peaks together, which isn't counted. A charged defect's own potential is counted, with no screening by free carriers or by a nearby defect of the other sign. The initial-state part is from the Kohn–Sham core level in the ground state, and the screening part is the rest, which is negative where the electrons screen the hole better than at the reference. The final state is the one that an SCF with a closed shell reached, and there are no satellites, widths or intensities. Few atoms lie beside a dilute defect, so a shift doesn't show that its peak could be seen. A small v is a vacancy.", "lab_check": "This method missed its lab check, whose mark was a mean miss of 25%. On 36 shifts of a host's atom with one or two known bonds changed, r²SCAN's mean miss was 0.63 eV, or 56% of the measured shifts' mean size (59% in HSE06 and 52% in PBEsol). Of the 34 that were measured at 0.3 eV or more, it gave 33 the right sign and 1 almost no shift, but it gave the smaller shift of Si–H in silicon the wrong sign. All are lines of O, C, Si, Ge or As, so no metal's line was checked, and none was measured at a lone defect in a bulk crystal. They are of the same bond at a surface, at an interface or in a film, where its strain, screening and charge differ. Our shift was too large in 13 of the 14 where our defect was charged (mostly O–H), and too small in 15 of the 22 where it was neutral. On 6 shifts between two forms of a guest, mostly in heavily doped or implanted samples, r²SCAN's mean miss was 2.55 eV (89%), with every sign right. Most of that miss is from two shifts in SiO₂ between forms of opposite charge, which it made about 2.5 times too large.", "known_error": "In our tests in r²SCAN, a cell about twice as large moved 35 shifts at 16 charged defects by a mean 0.02 eV (1.5% of their mean size) and at most 0.08, and 12 shifts at 6 neutral ones by a mean 0.04 eV (6%) and at most 0.15, at a deep defect in silicon. A cutoff of 600 eV with harder PAW files for the light elements moved 20 shifts by a mean 0.01 eV (0.7%). Like atoms' core levels in the perfect cells differ by up to 0.04 eV, and mostly by under 0.01, so a shift of under 0.1 eV means little. Searching 61 defects again, with three times the random moves, found a lower state at 7 of their 183 stable charges (4%).", "notes": ["H has no core level."], "lines": [{"line": "O 1s", "atom": "O2", "which": "an O that is bonded to H, and is on or near a site of its own, 1.0 Å from the nearest part of the defect", "neighbours_in_r²SCAN": "1 H at 0.98 Å and 3 Y at 2.33 to 2.42 Å", "Bader_charge_in_r²SCAN_e": -1.45, "against": "the line of O in the perfect crystal", "shift_eV": {"r²SCAN": 1.53, "HSE06": 1.55, "PBEsol": 1.36}, "agreement_between_methods": "The three methods agree on the sign. They span 0.19 eV, or 13% of their mean size.", "parts_in_r²SCAN_eV": {"initial_state": 0.64, "screening": 0.89}, "alignment_and_images_included_in_r²SCAN_eV": -0.53, "reference_sites_in_r²SCAN": [{"neighbours": "4 Y at 2.25 to 2.33 Å", "Bader_charge_e": -1.47}]}, {"line": "O 1s", "atom": "O4", "which": "of the O at and around the defect, the one with the largest initial-state shift, which is on or near a site of its own, 2.6 Å from the nearest part of the defect", "neighbours_in_r²SCAN": "3 Y at 2.13 to 2.22 Å", "Bader_charge_in_r²SCAN_e": -1.42, "against": "the line of O in the perfect crystal", "shift_eV": {"r²SCAN": -1.27, "HSE06": -1.33, "PBEsol": -1.23}, "agreement_between_methods": "The three methods agree on the sign. They span 0.10 eV, or 8% of their mean size.", "parts_in_r²SCAN_eV": {"initial_state": -1.28, "screening": 0.01}, "alignment_and_images_included_in_r²SCAN_eV": -0.52, "reference_sites_in_r²SCAN": [{"neighbours": "4 Y at 2.25 to 2.33 Å", "Bader_charge_e": -1.47}]}, {"line": "Y 3d", "atom": "Y12", "which": "of the Y at and around the defect, the one with the largest initial-state shift, which is on or near a site of its own, 3.4 Å from the nearest part of the defect", "neighbours_in_r²SCAN": "6 O at 2.15 to 2.39 Å", "Bader_charge_in_r²SCAN_e": 2.2, "against": "the line of Y on the same kind of site in the perfect crystal", "shift_eV": {"r²SCAN": -0.9, "HSE06": -0.93, "PBEsol": -0.86}, "shift_from_the_mean_line_of_all_its_sites_eV": {"r²SCAN": -0.82, "HSE06": -0.85, "PBEsol": -0.79}, "agreement_between_methods": "The three methods agree on the sign. They span 0.07 eV, or 8% of their mean size.", "parts_in_r²SCAN_eV": {"initial_state": -0.89, "screening": -0.01}, "alignment_and_images_included_in_r²SCAN_eV": -0.51, "reference_sites_in_r²SCAN": [{"is_this_atom's": true, "share": 0.25, "neighbours": "6 O at 2.28 Å", "Bader_charge_e": 2.21, "shift_from_the_mean_eV": 0.08}, {"share": 0.75, "neighbours": "6 O at 2.25 to 2.33 Å", "Bader_charge_e": 2.2, "shift_from_the_mean_eV": -0.03}]}], "structure_in_r²SCAN": {"shape": "One H lies between the sites, with 1 O at 0.98 Å. A 6-fold site of Y is empty, 1.35 Å from the H. The empty site of Y is of kind 2 of 2, which has 6 O at 2.25 to 2.33 Å in the perfect crystal.", "largest_force_eV_per_Å": 0.02, "triplet_above_the_closed_shell_at_this_structure_and_k_point_eV": 4.7, "nearest_and_most_shifted_atoms": {"columns": "atom, x, y and z (Å from the defect's middle), Bader charge (e), and initial-state shift (eV; O 1s and Y 3d) from its own site in the perfect crystal, or for one of the defect's own atoms from its reference", "rows": ["H1 0.605 0.203 0.219 +0.67 –", "O2 1.021 0.785 0.885 -1.45 +0.64", "O3 1.112 -1.290 -1.412 -1.42 -1.12", "O4 -1.606 1.340 -2.059 -1.42 -1.28", "O5 -1.604 -1.731 1.642 -1.42 -1.27", "O6 -2.020 1.496 1.212 -1.43 -1.06", "O7 -2.050 -1.900 -1.644 -1.43 -1.17", "Y8 2.420 2.483 0.102 +2.20 -0.24", "Y9 2.423 -0.238 2.468 +2.21 -0.29", "Y10 -0.329 2.098 2.407 +2.19 -0.45", "Y11 -0.271 -2.445 -2.773 +2.19 -0.69", "Y12 -2.885 -0.221 -2.797 +2.20 -0.89", "Y13 -2.867 -2.791 0.146 +2.19 -0.75", "Y14 -2.896 -0.180 2.372 +2.20 -0.83", "Y15 -2.871 2.397 -0.577 +2.19 -0.72", "O16 3.455 1.306 -1.481 -1.47 -0.35"]}, "primitive_cell_Å": ["5.3045 5.3045 5.3045", "5.3045 -5.3045 -5.3045", "-5.3045 5.3045 -5.3045"], "supercell_matrix": [[-1, 1, 0], [0, -1, 1], [1, 2, 1]], "nearest_image_Å": 15}, "run_times": ["r²SCAN relaxation in VASP, with core levels and a triplet's single point (160 atoms): 3,007 s on 16 vCPUs (AMD EPYC).", "r²SCAN relaxation of the perfect cell in VASP, with core levels and Bader charges (160 atoms): 566 s on 16 vCPUs (AMD EPYC).", "r²SCAN single point in VASP, and its Bader charges in critic2, 2 runs (160 atoms): 390 to 779 s each on 16 vCPUs (AMD EPYC, Intel Xeon).", "r²SCAN single points without a core hole and with each, in VASP, from a semilocal warm-up, 3 runs (160 atoms): 897 to 3,636 s each on 16 vCPUs (AMD EPYC, Intel Xeon).", "HSE06 single point without a core hole, in VASP, from a semilocal warm-up, 2 runs (160 atoms): 3,761 to 3,844 s each on 16 vCPUs (AMD EPYC, Intel Xeon).", "HSE06 single point with a core hole, in VASP, from a semilocal warm-up, 6 runs (160 atoms): 3,004 to 4,084 s each on 16 vCPUs (AMD EPYC, Intel Xeon).", "PBEsol single points without a core hole and with each, in VASP, from a semilocal warm-up, 3 runs (160 atoms): 494 to 1,979 s each on 16 vCPUs (AMD EPYC).", "PBEsol single point without a core hole, in VASP, from a semilocal warm-up (160 atoms): 256 s on 16 vCPUs (AMD EPYC)."]}